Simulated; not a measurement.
{"formula": "BaAg2SnSe2S2", "space_group": "C2", "property": "Seebeck coefficient against doping and temperature", "of": {"carriers": "holes"}, "method": {"name": "Boltzmann equation at a constant relaxation time, on r²SCAN's bands with spin–orbit coupling and without rVV10", "program": "The DFT code and BoltzTraP2 26.3.1", "known_error": "In our tests on 18 doped crystals with gaps under 1 eV in r²SCAN, it missed 76 measured coefficients by 24 μV/K in the median, and nine in ten by under 100."}, "notes": ["BoltzTraP2 interpolated the bands from 197 k-points that symmetry leaves distinct, and misses further points near the edges by about 1 meV.", "The undoped values hang on the gap, and the coefficient above all on the assumption that electrons and holes have the same relaxation time. At 300 and 600 K they hold only for a perfect crystal, since a real one's defects can outnumber so few carriers. At 300 K the coefficient can be tens of μV/K off, since the sums count no state over 18 kT from the Fermi level.", "Each mass is that of one parabolic band with as many holes and the same conductivity or Seebeck coefficient. Those are of the holes alone, and count the undoped crystal's own among them.", "The values without an axis are for grains of all orientations side by side. In so low a symmetry the axes are the conductivity's principal ones, which are found anew at each doping and temperature.", "While one sign of carrier conducts, the coefficient depends on how the relaxation time changes with energy, and not on its length. The second set of values has scattering in proportion to the density of states, which in doped crystals missed measurements by more, nearly always falling short, and sometimes had the wrong sign.", "The highest power factor is sought among the dopings of 10¹⁷ to 10²¹ per cm³ that give the coefficient the carriers' own sign, and leave the Fermi level within 0.5 eV of the gap.", "Doping only moves the Fermi level in the static crystal's bands, which is crude at 10²¹ per cm³. Phonon drag and polarons are left out, and whether the crystal can be so doped or so heated isn't calculated.", "The remaining notes are on the crystal's structure and ground state.", "r²SCAN+rVV10 puts Cu's and Ag's filled d levels too high, so such a compound's gap is typically 0.6 to 1.1 eV too narrow, and can close."], "caution": "Some of these results are doubtful; see the notes after them.", "structure": {"cell": {"a": 10.948, "b": 6.992, "c": 7.302, "beta": 131.35}, "sites": [["Ag", "4c", 0.1836, 0, 0.6673], ["Ba", "2a", 0, 0.9824, 0], ["Sn", "2b", 0, 0.5044, 0.5], ["Se", "4c", 0.17, 0.2899, 0.8713], ["S", "4c", 0.173, 0.6984, 0.4808]], "relaxed_in": "r²SCAN+rVV10", "starting_structure": "a calculated one from the Open Quantum Materials Database"}, "values": {"net_doping_per_cm3": [1e+18, 1e+19, 1e+20, 1e+21], "seebeck_coefficient_microvolt_per_K": {"300 K": [389, 200, 63, null], "600 K": [475, 287, 118, null], "900 K": [221, 333, 160, null]}, "seebeck_coefficient_with_scattering_by_density_of_states_microvolt_per_K": {"300 K": [337, 155, 36, null], "600 K": [417, 234, 74, null], "900 K": [92, 272, 107, null]}, "seebeck_coefficient_by_axis_microvolt_per_K": {"best conducting": {"300 K": [390, 201, 64, null], "600 K": [477, 287, 117, null], "900 K": [167, 335, 159, null]}, "second": {"300 K": [389, 200, 64, null], "600 K": [474, 287, 118, null], "900 K": [295, 332, 162, null]}, "third": {"300 K": [388, 199, 63, null], "600 K": [474, 286, 118, null], "900 K": [179, 332, 161, null]}}, "conductivity_over_relaxation_time_1e18_per_ohm_m_s": {"300 K": [0.065, 0.64, 5.8, null], "600 K": [0.062, 0.61, 5.6, null], "900 K": [0.11, 0.58, 5.4, null]}, "conductivity_over_relaxation_time_by_axis_1e18_per_ohm_m_s": {"best conducting": {"300 K": [0.085, 0.85, 7.7, null], "600 K": [0.081, 0.8, 7.4, null], "900 K": [0.14, 0.76, 7.1, null]}, "second": {"300 K": [0.074, 0.73, 6.6, null], "600 K": [0.07, 0.69, 6.4, null], "900 K": [0.13, 0.66, 6.1, null]}, "third": {"300 K": [0.036, 0.35, 3.2, null], "600 K": [0.034, 0.33, 3.1, null], "900 K": [0.064, 0.32, 2.9, null]}}, "undoped_seebeck_coefficient_microvolt_per_K": {"300 K": -182, "600 K": -89, "900 K": -32}, "undoped_seebeck_coefficient_with_scattering_by_density_of_states_microvolt_per_K": {"300 K": -455, "600 K": -239, "900 K": -134}, "undoped_seebeck_coefficient_by_axis_microvolt_per_K": {"best conducting": {"300 K": -308, "600 K": -169, "900 K": -97}, "second": {"300 K": 10, "600 K": 36, "900 K": 74}, "third": {"300 K": -261, "600 K": -142, "900 K": -85}}, "undoped_conductivity_over_relaxation_time_1e18_per_ohm_m_s": {"300 K": 9.7e-06, "600 K": 0.0082, "900 K": 0.098}, "undoped_conductivity_over_relaxation_time_by_axis_1e18_per_ohm_m_s": {"best conducting": {"300 K": 1.3e-05, "600 K": 0.011, "900 K": 0.13}, "second": {"300 K": 1.1e-05, "600 K": 0.0089, "900 K": 0.11}, "third": {"300 K": 5.9e-06, "600 K": 0.0049, "900 K": 0.06}}, "undoped_carriers_of_each_sign_per_cm3": {"300 K": 61000000000000.0, "600 K": 5.6e+16, "900 K": 7.8e+17}, "fermi_level_below_the_valence_band_top_eV": {"300 K": [-0.05, 0.02, 0.16, null], "600 K": [-0.16, -0.03, 0.15, null], "900 K": [-0.26, -0.11, 0.12, null]}, "conductivity_mass_in_electron_masses": {"300 K": [0.43, 0.44, 0.48, null], "600 K": [0.46, 0.46, 0.5, null], "900 K": [0.49, 0.49, 0.52, null]}, "seebeck_mass_in_electron_masses": {"300 K": [0.44, 0.45, 0.47, null], "600 K": [0.46, 0.46, 0.47, null], "900 K": [0.47, 0.47, 0.48, null]}, "highest_power_factor_over_relaxation_time_1e10_W_per_m_K2_s": {"300 K": 2.9, "600 K": 7.9, "900 K": 14}, "doping_at_that_power_factor_per_cm3": {"300 K": 3e+19, "600 K": 7e+19, "900 K": 1e+20}, "seebeck_coefficient_at_that_power_factor_microvolt_per_K": {"300 K": 130, "600 K": 136, "900 K": 138}, "gap_of_these_bands_eV": 0.59}, "ground_state": {"method": "r²SCAN+rVV10", "program": "dft", "energy_above_hull_meV_per_atom": 5, "magnetic_order": "none"}, "notes_on_the_results": {"notes": ["The undoped crystal's own electrons and holes change the coefficient by 10 μV/K or more up to 10¹⁸ per cm³ at 900 K, and the second set's often at heavier doping and lower temperature too. Those values hang on the gap, and on giving electrons and holes the same relaxation time. r²SCAN usually makes a gap too narrow. HSE06 gives these bands a gap of 1.10 eV.", "The bands have a gap of 0.59 eV, against a gap of 0.59 eV without spin–orbit coupling.", "Within 0.3 eV of their top, the valence bands have maxima at the zone-boundary point k = (1, 0, 0) (one valley). Here k is in the reciprocal axes of the conventional cell. Valleys with a barrier of under 15 meV between them count as one.", "A null Seebeck coefficient at one doping is where the Fermi level would lie over 0.5 eV beyond the gap, which wasn't calculated."]}, "run_times": {"this_property": ["r²SCAN single point, 2 runs (8 atoms): 7 s (48 k-points) and 20 s (192 k-points) on 4 vCPUs (AMD EPYC).", "r²SCAN single point with band energies (8 atoms, 108 k-points, bands at 185 k-points): 18 s on 16 vCPUs (AMD EPYC).", "r²SCAN single point with band energies (8 atoms, 108 k-points, bands at 10 k-points): 19 s on 4 vCPUs (AMD EPYC).", "r²SCAN+SOC single point with band energies, 3 runs (8 atoms, 96 k-points): from 32 s (bands at 57 k-points) to 57 s (bands at 95 k-points) on 16 vCPUs (Intel Xeon), summing to 2.0 min.", "BoltzTraP2, band interpolation and Boltzmann transport (8 atoms, 4 bands, 197 irreducible k-points): 3 s on 4 vCPUs (Intel Xeon).", "BoltzTraP2, band interpolation and search for valleys (8 atoms, 4 bands, 197 irreducible k-points): 2 s on 4 vCPUs (Intel Xeon).", "Together these used 41 vCPU-minutes."]}}